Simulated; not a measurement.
{"formula": "K3NaIrO6", "space_group": "R-3c", "property": "magnetic ordering temperature, exchange couplings and magnons", "method": {"name": "r²SCAN fit to collinear orders' energies, with a classical Monte Carlo", "program": "The DFT code and UppASD 6.0.2", "known_error": "On insulators in our tests, it came within a quarter of the measured ordering temperature for 8 of 17, and was mostly too high."}, "notes": ["These values belong to the calculated collinear order, which may well not be the real one, and another order would have others.", "The couplings are from the energies of collinear orders, with the relaxed crystal held. 10 runs were made, in cells of up to 44 atoms. The k-meshes have 60 to 128 points. The order's distortion, which is averaged out of the structure, is left out of these runs too. It lowers the calculated order, so the model can understate that order's stability and its ordering temperature.", "The Curie–Weiss temperature is much rougher than an ordering temperature, and can have the wrong sign where couplings compete.", "With the same couplings, quantum spins S would have mean-field and Curie–Weiss temperatures (S + 1)/S times as large as these classical ones.", "The values leave out spin–orbit coupling.", "The remaining notes are on the crystal's structure and ground state.", "The magnetic orders were compared without spin–orbit coupling, which is strong on Ir, and can change which is lowest.", "r²SCAN can choose the wrong magnetic order, or give one to a crystal that really has none."], "caution": "Some of these results are doubtful; see the notes after them.", "values": {"neel_temperature_K": null}, "structure": {"cell": {"a": 10.155, "c": 11.671}, "sites": [["K", "18e", 0.354, 0, 0.25], ["Na", "6a", 0, 0, 0.25], ["Ir", "6b", 0, 0, 0], ["O", "36f", 0.0169, 0.1579, 0.4066]], "relaxed_in": "r²SCAN", "starting_structure": "a calculated one from the Open Quantum Materials Database"}, "ground_state": {"method": "r²SCAN", "program": "dft", "energy_above_hull_meV_per_atom": 23, "magnetic_order": "antiferromagnetic", "kind_of_order_is_decided_in_this_method": false}, "notes_on_the_results": {"notes": ["The fit is too poor for any of the figures below to be given as a value. Such a misfit comes from couplings of more than two spins, from orbitals that are filled differently in different orders, or from longer couplings than could be fitted.", "They are fitted to E = −Σ J e·e over pairs of unit vectors, so a positive J favours parallel spins. There are 3 couplings, out to 7.0 Å, which take in those of longer bonds. The fit misses the energies by 1.4 meV per spin, where those energies span 12 meV per spin. The spins are Ir 1.0 μB, by the orders' net moments. In this method it is a metal, whose couplings can reach much further than these cells show, so the fit is rougher than an insulator's.", "The chief couplings in meV, each with the first atom's number of such neighbours and how their spins lie: Ir–Ir −4.50 (2 at 5.84 Å, opposed), +1.40 (6 at 6.18 Å, 33% opposed), +0.77 (6 at 7.04 Å, 67% opposed).", "All of one atom's couplings add up to: Ir +10.3 meV. In such a sum each counts as positive where it favours this order. In the model, parallel spins lie 3.1 meV per spin above this order, with the structure held.", "Cooled in UppASD, the model ends in a spiral or canted state, 1.1 meV per spin below this order. That gain is 17.4% of the cooled state's energy. In that state the Ir–Ir pairs at 6.18 Å that are opposed in this order have a mean cosine of +0.67, and the Ir–Ir pairs at 7.04 Å that are opposed in this order have a mean cosine of −0.12. The gain is under twice what the fit misses its own energies by, so it doesn't show which state is really lower.", "In a classical Monte Carlo (UppASD) the cooled state orders at 25 K, against 48 K in mean field. That state isn't the collinear order that was calculated. Moments this small change their size as they turn, which the model leaves out, so the temperatures may be wrong by a factor of two or more. The Curie–Weiss temperature is +16 K.", "The remaining notes are on the crystal's structure and ground state.", "The magnetic order is undecided, since the lowest states are too close to rank with confidence.", "In its magnetic order, a distortion shifts atoms by up to 0.01 Å, which is averaged out in the structure that is given.", "Without a U, the gap in r²SCAN of a compound with moments on an open d shell can be several times too narrow."]}, "run_times": {"this_property": ["r²SCAN single point, 10 runs (spin-polarised): from 7 s (22 atoms, 128 k-points) to 1.9 min (44 atoms, 60 k-points) on 16 vCPUs, summing to 6.1 min.", "UppASD, classical Heisenberg Monte Carlo temperature scan with the model's ground state (4 spins and 28 couplings per cell, supercells of some thousands of spins): 37 s on 16 vCPUs (AMD EPYC).", "Together these used 1.8 vCPU-hours."]}}